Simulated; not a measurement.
{"formula": "Gd2O3", "space_group": "Ia-3", "property": "the gap and the moments in HISS, a hybrid with two range separations", "method": {"name": "a middle-range hybrid, starting from the crystal as relaxed in r²SCAN", "program": "dft", "run_in": "HISS", "in_general": "HISS has exact exchange only at middle range (Lucero et al., 2012). Spin–orbit coupling and zero-point motion are left out. Allowing for those, in our tests it usually beat HSE06 in main-group semiconductors above 1.5 eV (tetrahedral ones mostly within 0.3), copper and silver halides, and wide-gap ionic crystals, though there it stays too narrow. Narrower gaps were too wide, and transition-metal oxides' by up to 3 eV. The DFT code gives the levels and the moments, and our own scripts find the band edges among them.", "caveats": ["The authors of HISS fitted its three parameters partly to the band gaps of a small set of solids, and this crystal may have been among them."]}, "notes": ["The DFT code calculated the crystal as relaxed in r²SCAN, with no atom moved and in its magnetic order, in HISS, which has exact exchange only at middle range, on PBE: at most 36%, where two electrons are 0.8 Å apart, and none where they meet or are far apart."], "values": {"band_gap_by_HISS_in_eV": 5.88, "excess_of_the_least_direct_gap_over_the_band_gap_by_HISS_in_eV": 0.03}, "structure": {"cell": {"a": 10.801}, "sites": [["Gd", "8a", 0, 0, 0], ["Gd", "24d", 0.2813, 0, 0.25], ["O", "48e", 0.0993, 0.1408, 0.6292]], "relaxed_in": "r²SCAN", "starting_structure": "a measured one from the Crystallography Open Database"}, "notes_on_the_results": {"notes": ["Band gap (HISS): 5.88 eV, indirect, from H to Γ. Both edges belong to the spin of the positive moments. The least direct gap within one spin is 5.91 eV, at Γ. r²SCAN's own gap is 3.91 eV, and its least direct gap within one spin is 3.95 eV.", "Moments in HISS: Gd1 6.87 (6.86 before), Gd2 6.86 (6.85 before) μB, with a net moment of 0.00 μB per formula unit."]}, "run_times": {"this_calculation": ["HISS single point with band energies (40 atoms, 2×2×2 k-mesh, bands at 1 k-point, spin-polarised): 4.4 min on 32 vCPUs (AMD EPYC)."]}}